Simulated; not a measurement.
{"formula": "SrYMnS4", "space_group": "P-1", "property": "relaxed structure and formation energy", "method": {"name": "r²SCAN", "program": "dft", "known_error": "On compounds other than oxides and halides in our tests, it missed measured formation enthalpies by 0.06 eV per atom and volumes by 1.6% on average. Its competing phases and elements may have used any of our builds. Put on one zero, their energies agreed within 0.13 meV per atom in nine of ten, but about one magnetic run in fifty ended in another state."}, "notes": ["A learned potential took the relaxation's first steps, and DFT finished it. No distortion of lower symmetry was looked for, except any that an order of spins or orbitals brings, so the crystal may be unstable against one.", "The hull is built from a list of measured and predicted phases of these elements, in the same method. Most of those were relaxed by a learned potential and then loosely by DFT, which in a few left the potential's cell as it was.", "In our tests the cohesive energies of 22 transition metals missed by 0.4 eV per atom on average, and a compound carries its elements' errors in proportion.", "A label such as S1 counts that element's sites, in the structure's order.", "Our list of phases has no other structure of this formula, so none was compared.", "Its gap is called direct or indirect in the zone of the magnetic cell, which is twice as large as the crystal's primitive cell and folds its bands.", "r²SCAN can choose the wrong magnetic order, or give one to a crystal that really has none."], "caution": "Some of these results are doubtful; see the notes after them.", "values": {"formation_energy_eV_per_atom": -1.824, "energy_above_hull_meV_per_atom": 86, "cohesive_energy_eV_per_atom": 4.82, "band_gap_eV": 1.07, "gap_is_direct": false, "least_direct_gap_eV": 1.08, "density_g_per_cm3": 3.65, "volume_Å3_per_atom": 23.38, "magnetic_order": "antiferromagnetic", "kind_of_order_is_decided_in_this_method": true, "net_moment_μB_per_formula_unit": 0.0, "dimensions_of_bonding": 3, "is_polar": false, "nearest_neighbours_Å": {"Mn–S": 2.33, "Y–S": 2.72, "Sr–S": 2.91}, "neighbours": {"Sr": "7 S at 2.91 to 3.15 Å", "Y": "7 S at 2.72 to 3.04 Å", "Mn": "5 S at 2.33 to 2.48 Å [distorted MnS₅ trigonal bipyramid]", "S1 and S4": "1 Mn at 2.34 to 2.35 Å, 2 Y at 2.76 to 2.83 Å and 2 Sr at 3.02 to 3.15 Å", "S2": "1 Mn at 2.33 Å, 1 Y at 2.72 Å and 2 Sr at 2.91 and 2.93 Å", "S3": "2 Mn at 2.42 and 2.48 Å (89° apart), 2 Y at 2.83 and 3.04 Å and 1 Sr at 3.00 Å"}, "shortest_distances_of_other_pairs_Å": {"Mn–Mn": 3.44, "Y–Mn": 3.58, "Sr–Mn": 3.7, "Sr–Y": 3.93}, "lowest_mixture_of_other_formulas": [{"formula": "SrY2S4", "space_group": "Pnma", "share_of_atoms": 0.5, "formation_energy_eV_per_atom": -2.462, "structure_is_from": "the Materials Project"}, {"formula": "MnS2", "space_group": "P-3m1", "share_of_atoms": 0.214, "formation_energy_eV_per_atom": -0.782, "structure_is_by_analogy": true}, {"formula": "MnS", "space_group": "F-43m", "share_of_atoms": 0.143, "formation_energy_eV_per_atom": -1.12, "structure_is_from": "the Materials Project"}, {"formula": "SrS", "space_group": "Fm-3m", "share_of_atoms": 0.143, "formation_energy_eV_per_atom": -2.464, "structure_is_from": "the Materials Project"}], "energy_above_that_mixture_meV_per_atom": 86}, "structure": {"cell": {"a": 6.457, "b": 6.79, "c": 7.985, "alpha": 105.35, "beta": 91.57, "gamma": 103.15}, "sites": [["Sr", "2i", 0.2034, 0.2751, 0.4492], ["Y", "2i", 0.1873, 0.2795, 0.9419], ["Mn", "2i", 0.3562, 0.798, 0.8299], ["S", "2i", 0.0323, 0.5399, 0.7789], ["S", "2i", 0.2325, 0.9784, 0.6526], ["S", "2i", 0.2703, 0.9848, 0.1116], ["S", "2i", 0.494, 0.4927, 0.2176]], "relaxed_in": "r²SCAN", "before_relaxation": {"source": "a calculated one from the Alexandria database", "space_group": "P2_1/m", "cell": {"a": 6.604, "b": 6.183, "c": 8.199, "beta": 107.36}, "sites": [["Sr", "2e", 0.2399, 0.25, 0.4387], ["Y", "2e", 0.2589, 0.25, 0.9409], ["Mn", "2e", 0.7363, 0.25, 0.8199], ["S", "2e", 0.9317, 0.25, 0.6343], ["S", "2e", 0.9369, 0.25, 0.0946], ["S", "4f", 0.4898, 0.5082, 0.7705]]}}, "notes_on_the_results": {"notes": ["The crystal's relaxation began in space group P2_1/m with 14 atoms in the primitive cell, and didn't keep that symmetry.", "Through its 7 S, Sr shares faces with 2 Y, edges with 3 Sr, 1 Y and 3 Mn, and corners with 4 Y and 2 Mn. Through its 7 S, Y shares faces with 2 Sr, edges with 1 Sr, 3 Y and 4 Mn, and corners with 4 Sr and 1 Mn. Through its 5 S, Mn shares edges with 3 Sr, 4 Y and 1 Mn, and corners with 2 Sr and 1 Y.", "The formation energy is relative to fcc Sr (ferromagnetic in r²SCAN, unlike the real metal; the moments lower that metal by about 8 meV per Sr atom), hcp Y (ferromagnetic in r²SCAN, unlike the real metal; the moments lower that metal by about 40 meV per Y atom), antiferromagnetic δ-Mn (lower in r²SCAN than its usual form) and orthorhombic S₈.", "The MnS in the mixture lies 45 meV per atom below its usual form, which is in space group Fm-3m (COD 9008675).", "Without a U, the gap in r²SCAN of a compound with moments on an open d shell can be several times too narrow."]}, "run_times": {"relaxation_and_ground_state": ["The learned potential PET-OMat, first guess at the structure, which DFT may not use (14 atoms): 9 s on 4 vCPUs (AMD EPYC).", "r²SCAN single point (14 atoms, 36 k-points, spin-polarised): 17 s on 4 vCPUs (AMD EPYC).", "r²SCAN single point, 30 runs (spin-polarised): from 9 s (14 atoms, 96 k-points, light settings) to 74 s (28 atoms, 75 k-points) on 16 vCPUs, summing to 11 min.", "r²SCAN relaxation, 5 runs (spin-polarised): from 21 s (28 atoms, 36 k-points, 2 steps) to 71 s (28 atoms, 36 k-points, 5 steps) on 16 vCPUs (AMD EPYC), summing to 3.2 min.", "r²SCAN single point, 23 runs (spin-polarised): from 28 s (14 atoms, 48 k-points, light settings) to 3.3 min (28 atoms, 60 k-points) on 4 vCPUs (Intel Xeon), summing to 36 min.", "r²SCAN relaxation, 2 runs (28 atoms, 18 k-points, spin-polarised): 58 s (2 steps) and 3.1 min (5 steps) on 4 vCPUs (Intel Xeon).", "r²SCAN single point with band energies, 2 runs (28 atoms, 60 k-points, spin-polarised): 61 s (bands at 97 k-points) and 82 s (bands at 37 k-points) on 16 vCPUs (Intel Xeon).", "Together these used 7.1 vCPU-hours."]}}